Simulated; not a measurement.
{"formula": "Ca2Ir", "space_group": "C2/m", "property": "orbital make-up of the electronic states", "method": {"name": "r²SCAN, with Löwdin's projections of the states", "program": "our DFT code", "known_error": "In our tests on 61 crystals, our DFT code and VASP agreed within 0.05 eV on a centre and 1 point on a share nine times in ten, but another choice of orbitals often changes a share by 10 to 60% of itself, and typically moves a centre by 0.1 eV, or by 0.3 for an early metal's d and 0.7 for a metal's p."}, "notes": ["Our DFT code projects the states on free atoms' orbitals, made orthogonal by Löwdin's method, and our own script averages over energy, so counts and shares are approximate.", "A shell's centre is the mean energy of the middle 80% of its filled states, over all its element's atoms, and its marks are the means around their 10% and 90% points. Its count includes its share of the bonds, so a formally empty shell has one too.", "Energies are from the Fermi level, and states are counted down to −12 eV. A shell may have gaps between its marks, so its centre is a mean and needn't be a level. Weight in a distant band can pull a mark far out, and the centre too.", "Densities of states are of both spins, and are converged to about 5%, except beside narrow peaks and in dips. Those at the Fermi level are averaged over about 0.1 eV, so beside a steep edge they take in its tail.", "The rest of the states lies in shells that aren't named, such as most elements' outer s, or in no orbital, as between the atoms. Most metals' empty p shells aren't projected on, so their neighbours' counts and shares take in part of that weight.", "The empty d shell of Ca is projected on for the shares, and not for the counts.", "The d shell of Ca is wide enough to take in part of the neighbours' states, so its weight at the Fermi level can be too high.", "These states are calculated without spin–orbit coupling, which would split Ir 5d."], "structure": {"cell": {"a": 10.003, "b": 4.517, "c": 7.733, "beta": 117.42}, "sites": [["Ca", "4i", 0.095, 0, 0.3697], ["Ca", "4i", 0.3027, 0, 0.8926], ["Ir", "4i", 0.3918, 0, 0.3292]], "relaxed_in": "r²SCAN", "starting_structure": "a calculated one from the Alexandria database"}, "values": {"filled_shells": {"Ir 5d": {"electrons_per_atom": 8.7, "centre_eV": -1.95, "lower_mark_eV": -3.1, "upper_mark_eV": -0.8}}, "states_at_the_fermi_level_per_eV_per_atom": 0.28, "mean_states_per_eV_per_atom_in_ranges_from_the_fermi_level": {"−1.5 to 0 eV": 1.0, "−0.3 to 0 eV": 0.39, "0 to 0.3 eV": 0.31, "0 to 1.5 eV": 0.58}, "shares_at_the_fermi_level_percent": {"Ca 3d": 45, "Ir 5d": 20, "the rest": 35}, "states_at_the_fermi_level_per_eV_per_atom_of_its_element": {"Ca 3d": 0.19, "Ir 5d": 0.17}}, "ground_state": {"method": "r²SCAN", "program": "our DFT code", "energy_above_hull_meV_per_atom": 44, "magnetic_order": "none"}, "notes_on_the_results": {"notes": ["Within 1.5 eV of the Fermi level the density of states, per eV and atom and averaged over about 0.1 eV, is highest (1.81) at −0.75 eV. It stays above half of that from −1.78 to −0.63 eV, which reaches beyond those 1.5 eV. Within 1.5 eV of the Fermi level it is lowest (0.28) at +0.05 eV."]}, "run_times": {"this_property": ["Our DFT code, r²SCAN single point with density of states, 2 runs (6 atoms, 9×9×9 k-mesh, 17×17×17 k-mesh for the density of states): 26 to 81 s each on 16 vCPUs.", "Of these, the runs added for the analysis of the shells (methods run: r²SCAN) used 22 vCPU-minutes.", "Of these, the runs added for the analysis of the Fermi level (methods run: r²SCAN) used 6.9 vCPU-minutes.", "A calculation may also rest on runs that weren't added for it."]}}